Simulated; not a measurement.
{"formula": "CsBa2BiO5", "space_group": "Immm", "property": "refractive index and optical absorption", "method": {"name": "r²SCAN by independent particles, moved to HSE06's gap, without excitons, local fields, phonons or spin–orbit coupling", "program": "dft", "known_error": "In our tests on 54 crystals with direct gaps over 1.2 eV, it missed the refractive index measured below the gap by 3% on average, while Abbe numbers were about a quarter too high, and absorption near the edge was often only half the measured."}, "notes": ["If p, d or f levels of Bi form a band edge, spin–orbit coupling mixes them, which can brighten a weak or forbidden transition, though not one that parity forbids, and can shrink the spread between polarisations.", "The onsets share the error of HSE06's gap. In our tests on 150 semiconductors to which it gave 1 to 4 eV, HSE06 missed the measured gap by 0.3 eV on average, and was up to about 1 eV too narrow in ionic ones.", "The remaining notes are on the crystal's structure and ground state.", "The gap in r²SCAN is typically 20 to 30% too narrow, by our tests."], "values": {"refractive_index_at_long_wavelengths": 2.0, "electronic_permittivity": 3.98, "refractive_index_at_589_nm": 2.07, "refractive_index_at_589_nm_by_polarisation": {"along a": 2.04, "along b": 2.05, "along c": 2.11}, "birefringence_at_long_wavelengths": 0.067, "birefringence_at_589_nm": 0.075, "abbe_number": 17, "onset_of_direct_absorption_at_1_per_μm_eV": 3.21, "onset_above_band_gap_eV": 0.4, "onset_of_direct_absorption_at_10_per_μm_eV": 3.61, "direct_absorption_at_589_nm_per_μm": 0, "efficiency_of_an_ideal_solar_cell_0.5_μm_thick_by_direct_absorption_percent": 2.6}, "structure": {"cell": {"a": 4.344, "b": 6.692, "c": 12.056}, "sites": [["Cs", "2a", 0, 0, 0], ["Ba", "4j", 0.5, 0, 0.2745], ["Bi", "2c", 0.5, 0.5, 0], ["O", "2d", 0.5, 0, 0.5], ["O", "8l", 0, 0.2117, 0.3698]], "relaxed_in": "r²SCAN", "starting_structure": "a guess, made by putting other elements into another crystal's structure, and relaxing or resizing it with learned potentials"}, "ground_state": {"method": "r²SCAN", "program": "dft", "energy_above_hull_meV_per_atom": 0, "magnetic_order": "none"}, "notes_on_the_results": {"notes": ["Every transition is moved up by 0.94 eV, which makes the least direct gap 2.94 eV, as in HSE06. The band gap in HSE06 is 2.81 eV, and without phonons nothing is absorbed between the two.", "The transition across r²SCAN's least direct gap, at Γ, is forbidden or nearly so: its Kane energy 2|p|²/m is under 0.01 eV. The first transition at that point whose mean Kane energy is 1 eV or more lies 0.67 eV higher.", "Some polarisation reaches 1 per μm at 3.09 eV, and at 3.48 eV all of them do, a spread of 0.40 eV. By axis, it is first reached at 3.48 eV along a, 3.20 eV along b and 3.09 eV along c.", "Up to 10 eV, the mean ε₂, smoothed by 0.1 eV, has peaks of 2.7 at 4.0 eV, 5.1 at 6.4 eV and 4.2 at 7.8 eV.", "Sunlight (AM1.5G) offers 3.0 mA/cm² above the band gap of 2.81 eV, of which a film 500 nm thick on a mirror, with no reflection at its front, absorbs 1.2 by direct transitions. With only the radiative loss of a perfect absorber with that gap, a film's efficiency would be 2.6%."]}, "run_times": {"this_property": ["HSE06 single point with band energies (9 atoms, 48 k-points, bands at 4 k-points): 11 s on 16 vCPUs (AMD EPYC).", "r²SCAN single point with independent-particle optics (9 atoms, 120 k-points, 60-point k-mesh for the optics, 82 bands, k·p interpolation between the k-points): 38 s on 4 vCPUs (Intel Xeon).", "r²SCAN single point with independent-particle optics (9 atoms, 120 k-points, 1 k-point for the optics, 25 empty bands): 16 s on 4 vCPUs (Intel Xeon).", "Together these used 6.5 vCPU-minutes."]}}